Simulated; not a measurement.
{"formula": "FeMo3S4", "space_group": "P-1", "property": "vacancy", "of": {"defect": "S vacancy", "site": ["S", "2i", 0.1394, 0.7224, 0.8886], "charge": 0}, "method": {"name": "r²SCAN supercell, relaxed in a fixed cell", "program": "dft", "known_error": "In 25 pure metals the vacancy's energy was 0.3 eV from the measured one on average and up to 1.1 eV off, and five vacancies other than O's in compounds with a gap were 0.2 to 1.1 eV too low; no alloy or metallic compound was checked, and of magnetic compounds only two oxides, whose O vacancies were 0.3 and 0.9 eV too high."}, "notes": ["It is in an antiferromagnetic supercell of 128 atoms that repeats every 13.1 Å.", "In the compound the chemical potential of S is at most its element's, and wherever it is lower, the vacancy costs less by as much.", "Only the neutral defect was calculated, though in a crystal with a gap a charged one may cost less.", "An element's sites are numbered in the order in which the structure lists them.", "The remaining notes are on the crystal's structure and ground state.", "r²SCAN's large moments can open a gap in a chalcogenide or pnictide of Fe, Co or Ni that is really a metal, as FeSe is, though a real gap may also be over twice as wide.", "r²SCAN can choose the wrong magnetic order, or give one to a crystal that really has none.", "r²SCAN puts the magnetic metals Cr, Fe and Co too low in energy beside many of their compounds, so this crystal's energy above the hull may be too high."], "values": {"formation_energy_with_its_atom_put_in_its_element_eV": 3.49, "the_same_with_no_atom_moved_eV": 3.73, "element_as": "orthorhombic S₈ (space group Fddd)", "change_of_net_moment_muB": 0.0}, "structure": {"cell": {"a": 6.488, "b": 6.516, "c": 6.528, "alpha": 98.13, "beta": 91.67, "gamma": 95.41}, "sites": [["Fe", "2i", -0.0122, 0.1485, 0.4103], ["Mo", "2i", 0.2257, 0.4107, 0.0476], ["Mo", "2i", 0.4162, 0.5375, 0.728], ["Mo", "2i", 0.4558, 0.7765, 0.0988], ["S", "2i", 0.1394, 0.7224, 0.8886], ["S", "2i", 0.2043, 0.187, 0.7121], ["S", "2i", 0.2659, 0.6398, 0.3818], ["S", "2i", 0.361, 0.1401, 0.2261]], "relaxed_in": "r²SCAN", "starting_structure": "a measured one from the Crystallography Open Database"}, "ground_state": {"method": "r²SCAN", "program": "dft", "energy_above_hull_meV_per_atom": 23, "magnetic_order": "antiferromagnetic"}, "notes_on_the_results": {"notes": ["Of the sites that DFT relaxed, the cheapest is S1.", "Relaxing moves the nearest atoms: 1 Fe by 0.07 Å inwards; 4 Mo by between 0.10 Å inwards and 0.03 Å outwards.", "The crystal's gap in r²SCAN is 0.46 eV, and the vacancy leaves no level deep in it, and no free electrons or holes. Its filled levels lie in the valence band or near it, so any electrons that it frees lie that low, which doesn't rule out a deep donor.", "A learned potential (PET-OMat) gave DFT its first guesses. It also pushed the atoms around this vacancy to look for other minima, and the lowest that it reached in that way led DFT to a higher form. Also relaxed: S1 from a pushed guess, 0.02 eV higher (its largest move is Fe's 1.75 Å and its shortest new contact is Fe–Mo at 2.60 Å); S4 from its first guess, 0.05 eV higher (its largest move is Fe's 0.21 Å); S4 from a pushed guess, 0.08 eV higher (its largest move is Fe's 2.17 Å and its shortest new contact is Fe–Mo at 2.65 Å); S3, 0.21 eV higher; S2 from a pushed guess, 0.46 eV higher; S2 from its first guess, 0.62 eV higher."]}, "run_times": {"this_property": ["The learned potential PET-OMat, relaxations of a supercell with a vacancy (127 atoms, 4 defect positions): 3.7 min on 16 vCPUs (AMD EPYC).", "r²SCAN relaxation in a fixed cell, 10 runs (8 k-points, spin-polarised): from 4.7 min (127 atoms, 6 steps) to 21 min (127 atoms, 14 steps) on 16 vCPUs, summing to 1.7 h.", "r²SCAN single point, 12 runs (spin-polarised): from 22 s (32 atoms, 32 k-points) to 18 min (127 atoms, 3×3×3 k-mesh) on 16 vCPUs, summing to 86 min.", "r²SCAN single point (127 atoms, 3×3×3 k-mesh, spin-polarised): 17 min on 32 vCPUs (Intel Xeon).", "Together these used 61 vCPU-hours.", "Its runs, timed or not, include those on the perfect crystal, but not any shared ones behind its element's energy."]}}